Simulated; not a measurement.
{"material": "amorphous Si₄₇Al₂₉Li₁₇Ba₇ oxide", "nominal_atomic_percent": {"Al": 11.46, "Ba": 2.77, "Li": 6.72, "O": 60.47, "Si": 18.58}, "how_its_cells_were_made": "The learned potential PET-MAD-S 1.6 cooled 6 melts of about 100 atoms (starting temperature 4000 to 4500 K) at 110 to 120 K/ps, with its pressure corrected to DFT's, to 45% of their starting temperature, and then to 300 K in a few ps. VASP, in r²SCAN+rVV10 without spin, then relaxed each glass's atoms and volume at 0 K. Springs kept the hot anions from pairing. So fast a quench leaves more disorder than a real glass has, and the composition may really crystallise or unmix.", "cell": "Number 4 of 6. One cell's values scatter about the glass's.", "atoms_in_the_cell": {"Al": 11, "Ba": 3, "Li": 7, "O": 59, "Si": 18}, "structure": {"method": "A learned potential's quench, last relaxed in r²SCAN+rVV10 by our DFT code.", "cubic_cell_side_angstrom": 10.958, "positions_angstrom": {"Al": [[6.52, 0.52, 4.84], [3.58, 8.9, 0.73], [10.74, 2.75, 5.93], [2.2, 10.7, 7.89], [5.72, 6.55, 5.78], [5.71, 7.08, 8.86], [8.66, 8.83, 1.16], [8.16, 0.97, 9.69], [5.64, 3.85, 0.63], [10.02, 7.15, 4.91], [5.49, 6.58, 1.23]], "Ba": [[1.74, 10.75, 3.88], [4.5, 1.49, 9.43], [1.58, 3.34, 1.51]], "Li": [[9.93, 4.85, 3.53], [6.75, 8.92, 6.99], [8.06, 3.88, 5.61], [6.08, 0.19, 1.42], [10.53, 9.83, 9.52], [9.61, 2.56, 3.16], [4.22, 4.92, 3.28]], "O": [[7.2, 9.35, 0.53], [2.75, 7.7, 10.82], [4.15, 2.97, 6.13], [9.48, 6.94, 6.54], [3.06, 9.86, 6.64], [4.94, 7.96, 6.63], [8.81, 6.23, 4.0], [2.66, 1.38, 7.53], [5.23, 2.22, 1.28], [6.64, 0.2, 9.84], [7.36, 4.06, 0.55], [9.79, 8.48, 10.87], [5.87, 6.98, 10.58], [0.43, 6.62, 9.99], [2.32, 7.7, 3.35], [8.76, 4.62, 7.6], [8.94, 0.99, 0.31], [9.58, 10.14, 2.1], [6.78, 6.46, 2.36], [1.16, 6.25, 1.48], [6.64, 2.17, 5.52], [5.71, 10.41, 6.02], [6.12, 4.77, 5.66], [9.06, 0.13, 8.42], [2.42, 1.55, 10.94], [1.45, 3.18, 6.05], [10.11, 8.92, 4.52], [2.43, 10.1, 1.29], [8.18, 8.48, 2.87], [0.47, 10.66, 7.96], [6.91, 6.58, 7.49], [4.54, 6.53, 4.36], [8.09, 10.78, 4.35], [10.23, 2.47, 7.84], [4.11, 9.19, 4.37], [6.19, 8.82, 8.84], [9.66, 4.0, 10.1], [0.28, 10.89, 0.07], [6.87, 7.61, 4.91], [10.47, 0.97, 5.93], [3.15, 1.65, 2.99], [5.12, 3.27, 3.71], [9.75, 3.89, 1.85], [2.53, 5.15, 10.39], [4.72, 5.06, 1.47], [10.88, 1.34, 2.35], [2.41, 4.93, 3.32], [9.7, 3.47, 4.82], [4.81, 9.9, 0.02], [4.49, 7.95, 2.02], [2.92, 3.83, 8.23], [7.83, 2.51, 8.96], [4.33, 6.07, 8.49], [8.93, 6.84, 9.05], [4.86, 3.92, 9.98], [9.16, 6.09, 0.58], [2.48, 10.31, 9.57], [5.66, 0.69, 3.3], [0.32, 6.3, 4.1]], "Si": [[9.01, 9.7, 3.67], [2.74, 2.88, 6.93], [3.71, 4.82, 9.27], [7.54, 7.07, 3.57], [10.19, 0.51, 1.19], [1.95, 0.05, 10.96], [10.26, 0.72, 7.51], [4.45, 9.36, 5.98], [5.49, 3.32, 5.31], [6.22, 9.63, 10.23], [9.09, 3.44, 8.69], [8.91, 4.44, 0.62], [4.7, 1.94, 2.81], [1.57, 6.24, 3.11], [3.93, 7.78, 3.58], [9.85, 6.94, 10.35], [8.53, 6.26, 7.61], [1.76, 6.48, 10.93]]}}, "density": {"method": "The volume that VASP's r²SCAN+rVV10 gave after the learned potential's quench.", "known_error": "It was 4% from the measured density (root mean square) in 45 oxide glasses and dense films.", "g_per_cm3": 2.79}, "thermal_conductivity": {"method": "Calculated by the harmonic theory of Allen and Feldman, in r²SCAN+rVV10 without spin, by our plane-wave PAW DFT code. That relaxed the cell's atoms again at its volume, to 0.003 eV/Å, and found its force constants by perturbation theory, at 500 eV and Γ. They were interpolated to 4×4×4 wavevectors, with the long-ranged forces of the Born charges. A mode's diffusivity sums its couplings to the others by the heat flux, and we gave that sum's delta function a Gaussian's standard deviation of 1.4 meV, which is four spacings of the lower half of the modes. The modes have Bose–Einstein statistics, and the structure is frozen at every temperature. Anharmonicity, the long free paths of sound waves, any electrons' heat and a film's interfaces are left out.", "known_error": "It usually reads low, and it failed its check on films. For about 55 bulk oxide glasses at room temperature, it gave a median 0.8 of the measured value, and 0.65 to 1.1 for eight in ten. About a quarter of those were measured as diffusivities, which we multiplied by our own heat capacities. For 19 oxide and nitride films the median was 0.8 too, but that range was 0.5 to 1.6, and it predicted the changes between one laboratory's films no better than assuming none. In–Zn and In–Ga–Zn oxides read 0.45 to 0.75, and no oxide of Hf or Zr could be checked. Other temperatures are nearly unchecked, and the cold values can be much lower still, as Si₃N₄'s was at 100 K.", "at_300_k_w_per_m_k": 0.916, "along_x_y_and_z_at_300_k_w_per_m_k": [0.899, 0.885, 0.963], "by_temperature_w_per_m_k": {"100 K": 0.431, "150 K": 0.618, "200 K": 0.751, "250 K": 0.846, "300 K": 0.916, "400 K": 1.01, "500 K": 1.06, "600 K": 1.1}}, "dielectric_response": {"method": "Perturbation theory in r²SCAN+rVV10 by our DFT code, on a shifted 2×2×2 mesh, with the ions' part from the harmonic modes at Γ. One soft mode can dominate that part in a cell.", "known_error": "These weren't themselves checked against measurements. In 356 oxide cells both constants were a median 2% above those of a method in VASP, whose static constant erred by about 25% against measured oxides. That one was 1.6 to 1.8 times too high for five of nine films with much La or Zr, and only 0.4 to 0.6 of the four highest measured constants, those of Nb₂O₅, SrTa₂O₆, LaLuO₃ and a bismuth borate.", "electronic_dielectric_constant": 2.44, "static_dielectric_constant": 6.79, "mean_born_charges_e": {"Al": 2.69, "Ba": 2.58, "Li": 1.05, "O": -1.7, "Si": 3.09}}, "run_times": ["r²SCAN+rVV10 relaxation, perturbation theory with a field and Allen–Feldman sums in our DFT code (98 atoms): 333 s on 16 vCPUs (AMD EPYC)."]}